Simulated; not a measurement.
{"formula": "BaGa2SnS6", "space_group": "C2/c", "property": "orbital make-up of the electronic states", "method": {"name": "r²SCAN+rVV10, with Löwdin's projections of the states", "program": "our DFT code", "known_error": "In our tests on 61 crystals, our DFT code and VASP agreed within 0.05 eV on a centre and 1 point on a share nine times in ten, but another choice of orbitals often changes a share by 10 to 60% of itself, and typically moves a centre by 0.1 eV, or by 0.3 for an early metal's d and 0.7 for a metal's p."}, "notes": ["Our DFT code projects the states on free atoms' orbitals, made orthogonal by Löwdin's method, and our own script averages over energy, so counts and shares are approximate.", "A shell's centre is the mean energy of the middle 80% of its filled states, over all its element's atoms, and its marks are the means around their 10% and 90% points. Its count includes its share of the bonds, so a formally empty shell has one too.", "Energies are from the valence-band top, and states are counted down to −17 eV. A shell may have gaps between its marks, so its centre is a mean and needn't be a level. Weight in a distant band can pull a mark far out, and the centre too.", "The shares of the highest filled and the lowest empty state are means over any states that are degenerate with them. Those within 0.3 eV can differ, since a flatter band nearby can outweigh that state.", "The rest of the states lies in shells that aren't named, such as most elements' outer s, or in no orbital, as between the atoms. Most metals' empty p shells aren't projected on, so their neighbours' counts and shares take in part of that weight.", "The empty d shell of Ba is projected on for the shares, and not for the counts.", "The d shell of Ba is wide enough to take in part of the neighbours' states, so its weight in the filled states can be too high.", "These states are calculated without spin–orbit coupling, which would split Ba 5p and Sn 5p."], "caution": "The crystal's structure or ground state is in some doubt; see the notes after the results.", "structure": {"cell": {"a": 12.714, "b": 11.274, "c": 6.95, "beta": 107.73}, "sites": [["Ba", "4e", 0, 0.1775, 0.25], ["Ga", "8f", 0.2091, 0.0909, 0.7772], ["Sn", "4e", 0, 0.6055, 0.25], ["S", "8f", 0.1026, 0.4168, 0.1331], ["S", "8f", 0.1329, 0.0349, 0.0127], ["S", "8f", 0.1504, 0.2784, 0.6696]], "relaxed_in": "r²SCAN+rVV10", "starting_structure": "a calculated one from the Alexandria database"}, "values": {"filled_shells": {"Ba 5p": {"electrons_per_atom": 6.0, "centre_eV": -11.39, "lower_mark_eV": -12.5, "upper_mark_eV": -10.5}, "Ga 4s": {"electrons_per_atom": 0.9, "centre_eV": -7.73, "lower_mark_eV": -13.2, "upper_mark_eV": -4.0}, "Ga 4p": {"electrons_per_atom": 1.7, "centre_eV": null, "lower_mark_eV": null, "upper_mark_eV": -1.8}, "Sn 5s": {"electrons_per_atom": 1.2, "centre_eV": -7.84, "lower_mark_eV": -13.2, "upper_mark_eV": -4.6}, "Sn 5p": {"electrons_per_atom": 1.9, "centre_eV": null, "lower_mark_eV": null, "upper_mark_eV": -2.2}, "S 3p": {"electrons_per_atom": 4.7, "centre_eV": -2.08, "lower_mark_eV": -5.3, "upper_mark_eV": -0.5}}, "shares_within_0.3_eV_of_the_valence_band_top_percent": {"S 3p": 94, "Ba 5d": 2, "Ga 4p": 1, "the rest": 3}, "shares_within_0.3_eV_of_the_conduction_band_bottom_percent": {"S 3p": 46, "Sn 5s": 30, "Ga 4p": 5, "Ba 5d": 2, "Ga 4s": 2, "Sn 5p": 1, "the rest": 14}, "shares_of_the_highest_filled_state_percent": {"S 3p": 97, "the rest": 3}, "shares_of_the_lowest_empty_state_percent": {"S 3p": 42, "Sn 5s": 31, "Ga 4p": 5, "Ga 4s": 2, "Ba 5d": 2, "the rest": 18}}, "ground_state": {"method": "r²SCAN+rVV10", "program": "our DFT code", "energy_above_hull_meV_per_atom": 81, "magnetic_order": "none"}, "notes_on_the_results": {"notes": ["Part of Ga 4p lies far down, among the s bands, which pull its lower mark down to −12.7 eV, and can pull its centre too, which comes out at −6.05 eV, so neither is given as a value.", "Part of Sn 5p lies far down, among the s bands, which pull its lower mark down to −12.8 eV, and can pull its centre too, which comes out at −5.65 eV, so neither is given as a value.", "The highest energy at which Ba 5p holds most of the states is −10.70 eV, and the next band begins 2.90 eV above that.", "The remaining notes are on the crystal's structure and ground state.", "The crystal's relaxation moved far from the starting structure.", "At its size, the gap in r²SCAN+rVV10 is typically 20 to 40% too narrow, by our tests, and can be under half the real one."]}, "run_times": {"this_property": ["Our DFT code, r²SCAN+rVV10 single point with density of states, 2 runs (20 atoms, 80 k-points, 441-point k-mesh for the density of states): 52 s each on 16 vCPUs (AMD EPYC).", "Of these, the runs added for the analysis of the shells (methods run: r²SCAN+rVV10) used 14 vCPU-minutes.", "Of these, the runs added for the analysis of the band edges (methods run: r²SCAN+rVV10) used 14 vCPU-minutes.", "A calculation may also rest on runs that weren't added for it."]}}